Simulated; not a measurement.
{"formula": "Y4Ir2Au", "space_group": "R-3m", "property": "electric field gradients and quadrupole couplings", "method": {"name": "r²SCAN", "program": "dft", "known_error": "These runs use's own PAW data, which differ from the ground state's."}, "notes": ["The gradients are for atoms at rest. Vzz is the tensor's principal value of largest size. A coupling is the size of eQVzz/h, for the isotope's tabulated quadrupole moment Q (Stone, IAEA, INDC(NDS)-0833, 2021). A site's number counts its element's sites in the structure's order.", "Spin–orbit coupling is left out, which can move the gradients at and beside Ir and Au. In our tests it moved some heavy elements' by next to nothing, and Bi's in Bi₂Se₃ by over half."], "caution": "Some of these results are doubtful; see the notes after them.", "values": {"sites": {"Y1": {"Vzz_1e21_V_per_m2": -5.17, "asymmetry": 0.0}, "Y2": {"Vzz_1e21_V_per_m2": 4.9, "asymmetry": 0.0}, "Ir": {"Vzz_1e21_V_per_m2": 0.64, "asymmetry": 0.0, "isotope": "191Ir", "quadrupole_coupling_size_MHz": 12.6, "highest_NQR_line_MHz": 6.31}, "Au": {"Vzz_1e21_V_per_m2": -0.48, "asymmetry": 0.0, "Vzz_axis": "along c (towards a neighbouring Y)", "isotope": "197Au", "quadrupole_coupling_size_MHz": 6.38, "highest_NQR_line_MHz": 3.19}}}, "structure": {"cell": {"a": 4.878, "c": 23.718}, "sites": [["Y", "6c", 0, 0, 0.1283], ["Y", "6c", 0, 0, 0.3787], ["Ir", "6c", 0, 0, 0.2499], ["Au", "3a", 0, 0, 0]], "relaxed_in": "r²SCAN", "starting_structure": "a calculated one from the Alexandria database"}, "ground_state": {"method": "r²SCAN", "program": "dft", "energy_above_hull_meV_per_atom": 34, "magnetic_order": "none"}, "notes_on_the_results": {"notes": ["At Au, a coarser mesh of k-points changes the gradient by 17%.", "By Löwdin's projections in the DFT code, Au's d orbitals hold 9.56 electrons, and dxy + dx²−y² − (dxz + dyz)/2 − dz² is 0.00, with z along the axis of Vzz. These counts move charge from anions to cations, so they compare only between sites with like neighbours, and to about 0.03 electron. A positive imbalance makes Vzz more positive, but uneven p orbitals, which aren't counted, often outweigh it.", "The gradient at Au is less sure than the known error says. Those of linear gold(I) were 11 to 38% too small, and those of square-planar gold(III) up to 1.9 mm/s off, most of all where the measured one is near zero.", "The gradient at Ir is less sure than the known error says.", "At Y1, Y2 and Ir, a coarser mesh of k-points may change the gradient by up to a quarter, or by 0.04 × 10²¹ V/m² where it is small."]}, "run_times": {"this_property": ["r²SCAN single point with electric field gradients (7 atoms, 2,916 k-points): 72 s on 4 vCPUs (Intel Xeon).", "r²SCAN single point with electric field gradients on a coarser k-mesh as a check (7 atoms, 1,323 k-points): 38 s on 4 vCPUs (Intel Xeon).", "r²SCAN single point (7 atoms, 500 k-points): 16 s on 4 vCPUs (AMD EPYC).", "Together these used 8.4 vCPU-minutes."]}}